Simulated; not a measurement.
{"formula": "TmPO4", "space_group": "I4_1/amd", "property": "refractive index and optical absorption", "method": {"name": "r²SCAN by independent particles, moved to HSE06's gap, without excitons, local fields, phonons or spin–orbit coupling", "program": "our DFT code"}, "notes": ["The 4f electrons of Tm are held in the core, so every transition from or to them is missing, and the real crystal can absorb light below these onsets.", "The onsets share the error of HSE06's gap. In our tests on 19 crystals other than halides to which it gave over 6 eV, HSE06 missed the measured gap, mostly an edge of absorption, by 0.65 eV on average, and was usually too narrow.", "The remaining notes are on the crystal's structure and ground state.", "Tm is calculated as trivalent, with its 4f electrons held in the core, so their moment and levels are left out. Its PAW file is pslibrary's, regenerated with an added f projector that was set by agreement with VASP.", "Tm's empty 4f level may really lie below the conduction band, and narrow the gap.", "The gap in r²SCAN is usually too narrow, unless a real 4f level lies inside it."], "caution": "The crystal's structure or ground state is in some doubt; see the notes after the results.", "values": {"refractive_index_at_long_wavelengths": 1.73, "electronic_permittivity": 3.0, "refractive_index_at_589_nm": 1.74, "refractive_index_at_589_nm_by_polarisation": {"across c": 1.72, "along c": 1.79}, "birefringence_at_long_wavelengths": 0.069, "birefringence_at_589_nm": 0.071, "abbe_number": 77, "onset_of_direct_absorption_at_1_per_μm_eV": 8.45, "onset_above_band_gap_eV": 0.32, "onset_of_direct_absorption_at_10_per_μm_eV": 8.59, "direct_absorption_at_589_nm_per_μm": 0, "efficiency_of_an_ideal_solar_cell_0.5_μm_thick_by_direct_absorption_percent": 0.0}, "measured": ["Measured: refractive index 1.849 (at 589 nm, along c).", "Measured: refractive index 1.678 (at 589 nm, in the basal plane)."], "structure": {"origin_choice": 2, "cell": {"a": 6.803, "c": 5.947}, "sites": [["Tm", "4a", 0, 0.75, 0.125], ["P", "4b", 0, 0.25, 0.375], ["O", "16h", 0, 0.0735, 0.2129]], "relaxed_in": "r²SCAN", "starting_structure": "a measured one from the Crystallography Open Database"}, "ground_state": {"method": "r²SCAN", "program": "our DFT code", "energy_above_hull_meV_per_atom": 0, "magnetic_order_without_4f_moments": "none"}, "notes_on_the_results": {"notes": ["Every transition is moved up by 1.15 eV, which makes the least direct gap 8.13 eV, as in HSE06. That is also its band gap.", "The transition across r²SCAN's least direct gap, at Γ, is forbidden or nearly so: its Kane energy 2|p|²/m is under 0.01 eV. The first transition at that point whose mean Kane energy is 1 eV or more lies 0.77 eV higher.", "Direct absorption that is under 1 per μm, but can still matter in a thick piece, begins at the least direct gap of 8.13 eV.", "Some polarisation reaches 1 per μm at 8.45 eV, and at 8.60 eV all of them do, a spread of 0.15 eV. By axis, it is first reached at 8.45 eV across c and 8.60 eV along c.", "Up to 15 eV, the mean ε₂, smoothed, has peaks of 2.1 at 8.9 eV, 4.7 at 10.8 eV and 3.8 at 12.7 eV.", "The remaining notes are on the crystal's structure and ground state.", "Learned potentials relaxed some other structures of this formula and put them higher, and DFT didn't calculate them, so one may still be lower."], "on_the_method": {"known_error": "We have no test with 4f electrons held in the core, and in our tests on 54 other crystals with direct gaps over 1.2 eV, it missed the refractive index measured below the gap by 3% on average."}}, "run_times": {"this_property": ["Our DFT code, HSE06 single point with band energies (12 atoms, 32 k-points, bands at 1 k-point): 15 s on 16 vCPUs (AMD EPYC).", "Our DFT code, r²SCAN single point with independent-particle optics, 2 runs (12 atoms, 5×5×5 k-mesh): 8 s (1 k-point for the optics, 35 empty bands) and 51 s (47 empty bands) on 4 vCPUs (AMD EPYC).", "Together these used 7.9 vCPU-minutes."]}}